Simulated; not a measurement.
{"formula": "Rb2Ba2NpO6", "space_group": "C2/m", "property": "refractive index and optical absorption", "method": {"name": "r²SCAN by independent particles, moved to HSE06's gap, without excitons, local fields, phonons or spin–orbit coupling", "program": "dft", "known_error": "We have no test on magnets, and in our tests on 54 other crystals with direct gaps over 1.2 eV, it missed the refractive index measured below the gap by 3% on average."}, "notes": ["In a magnet one shift for all transitions is crude, and those within an ion's own shell, which colour many such crystals, are missing. With Np, spin–orbit coupling could lower the edge by anything from almost nothing to about 1.2 eV, and no value from this spectrum is corrected for that. If p, d or f levels of Np form a band edge, spin–orbit coupling mixes them, which can brighten a weak or forbidden transition, though not one that parity forbids. r²SCAN misplaces the f levels of Np, so the transitions from or to them are unreliable.", "Spin–orbit coupling, which is left out, splits a partly filled f shell, and may change the gap and this spectrum markedly.", "The onsets share the error of HSE06's gap. We have no test on such magnets, and in our tests on four magnetic dioxides of actinides HSE06 missed the measured gap by 0.3 eV on average.", "Coordinates of k are in the reciprocal axes of the conventional cell.", "The remaining notes are on the crystal's structure and ground state.", "A partly filled 5f shell has several states in r²SCAN, and a calculation can end in one that is up to 0.1 eV per atom above the lowest, with another gap and another ranking of the magnetic orders.", "The ground state's moments on neptunium are the spins alone, without the orbital moments that spin–orbit coupling brings. The real moments on neptunium, and their order, may be quite different, or they may vanish.", "r²SCAN puts the filled 5f levels of neptunium too high and the empty ones too low, so the real gap may be much wider than r²SCAN's, as it was by 1.5 to 2 eV in our tests of three dioxides.", "With spin–orbit coupling a gap in r²SCAN is usually too narrow, so it needn't be nearer the real one than the gap without.", "r²SCAN can choose the wrong magnetic order, or give one to a crystal that really has none."], "caution": "The crystal's structure or ground state is in some doubt; see the notes after the results.", "structure": {"cell": {"a": 6.683, "b": 11.102, "c": 6.847, "beta": 106.59}, "sites": [["Rb", "4g", 0, 0.1639, 0], ["Ba", "4h", 0, 0.3383, 0.5], ["Np", "2c", 0, 0, 0.5], ["O", "4i", 0.2, 0, 0.3179], ["O", "8j", 0.1821, 0.1387, 0.6689]], "relaxed_in": "r²SCAN", "starting_structure": "a calculated one from the Alexandria database"}, "values": {"refractive_index_at_long_wavelengths": 1.77, "electronic_permittivity": 3.12, "refractive_index_at_589_nm": 1.8, "refractive_index_at_589_nm_by_polarisation": {"perpendicular to the ab plane": 1.74, "along a": 1.81, "along b": 1.84}, "birefringence_at_long_wavelengths": 0.09, "birefringence_at_589_nm": 0.098, "abbe_number": 36, "onset_of_direct_absorption_at_1_per_μm_eV": 5.14, "onset_above_band_gap_eV": 1.0, "onset_of_direct_absorption_at_10_per_μm_eV": 5.22, "direct_absorption_at_589_nm_per_μm": 0, "efficiency_of_an_ideal_solar_cell_0.5_μm_thick_by_direct_absorption_percent": 0.0}, "ground_state": {"method": "r²SCAN", "program": "dft", "energy_above_hull_meV_per_atom": 21, "magnetic_order": "ferromagnetic", "kind_of_order_is_decided_in_this_method": false}, "notes_on_the_results": {"notes": ["Every transition is moved up by 1.93 eV, which makes the least direct gap 4.14 eV, as in HSE06. That is also its band gap.", "The transition across r²SCAN's least direct gap, at the zone-boundary point k = (0, 1, 0), is forbidden or nearly so: its Kane energy 2|p|²/m is under 0.01 eV. The first transition at that point whose mean Kane energy is 1 eV or more lies 2.87 eV higher.", "Direct absorption that is under 1 per μm, but can still matter in a thick piece, begins at the least direct gap of 4.14 eV.", "The polarisations' onsets lie close together: their spread, from where one reaches 1 per μm to where all do, is 0.02 eV.", "Up to 11 eV, the mean ε₂, smoothed by 0.1 eV, has peaks of 2.8 at 5.7 eV, 3.8 at 8.1 eV and 2.2 at 8.8 eV.", "The remaining notes are on the crystal's structure and ground state.", "The magnetic order is undecided, since the lowest states are too close to rank with confidence."]}, "run_times": {"this_property": ["HSE06 single point with band energies, 2 runs (11 atoms, 30 k-points, bands at 5 k-points, spin-polarised): 3.8 to 4.3 min each on 16 vCPUs (Intel Xeon).", "PBEsol+U single point, 2 runs (11 atoms, 18 k-points, spin-polarised): 13 to 15 s each on 4 vCPUs (Intel Xeon).", "PBEsol+U search for the lowest filling of the orbitals (11 atoms, 18 k-points, spin-polarised, light settings): 1.9 min on 4 vCPUs (Intel Xeon).", "r²SCAN single point with independent-particle optics, 2 runs (11 atoms, 192 k-points, spin-polarised): 46 s (1 k-point for the optics, 41 empty bands) and 6.1 min (68 empty bands, k·p interpolation between the k-points) on 16 vCPUs.", "Together these used 4.1 vCPU-hours."]}}